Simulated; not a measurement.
{"formula": "La2InTe", "space_group": "Pmmm", "property": "optical response and colour of a metal", "method": {"name": "r²SCAN+rVV10", "program": "dft", "known_error": "In our tests on 21 metals, its reflectance near 633 nm missed the measured one by 4 percentage points in the median, but by 19 to 28 in copper, TiN and AuAl₂, and in an earlier test by 38 in VN."}, "notes": ["The spectrum is that of independent particles, without local fields or spin–orbit coupling. The free electrons' damping isn't calculated, but taken as 0.1 eV. The transitions between bands are smeared by 0.1 eV, and their lifetimes, which would smooth peaks and dips, are left out.", "A reflectance is a flat surface's at normal incidence, and the colour is that of its mirror reflection in daylight. They and ε are means over polarisations. The film is free-standing and has that mean ε, and the sunlight is AM1.5G. The sphere is far smaller than the wavelength, and a value for a range is a mean over photon energy.", "r²SCAN+rVV10 misplaces the f levels of La, so the transitions from or to them are unreliable.", "The lowest plasmon is taken as the first energy at which ε₁ rises through zero with an ε₂ under 2, or under 5 if that zero is sharp. The strongest peak of energy loss can lie far higher."], "values": {"unscreened_plasma_energy_of_free_electrons_eV": 3.07, "least_unscreened_plasma_energy_over_polarisations_eV": 2.58, "polarisation_of_plasmon_and_onset": "along c", "lowest_plasmon_eV": 5.34, "interband_onset_eV": null, "reflectance_percent": {"450 nm": 31, "550 nm": 36, "633 nm": 41, "650 nm": 41}, "permittivity_at_633_nm": {"ε1": 0.79, "ε2": 9.5}, "interband_ε2": {"0.5 eV": 37, "0.75 eV": 29, "1 eV": 18, "1.25 eV": 12, "1.5 eV": 11, "2 eV": 9.2, "3 eV": 6.3, "5 eV": 6.5}, "colour_CIELAB": {"L*": 67, "a*": 2, "b*": 8, "C*": 9}, "sunlight_absorbed_by_an_opaque_piece_percent": 54, "daylight_through_a_10_nm_film_percent": 47, "width_of_hyperbolic_range_eV": 0.0, "absorption_of_a_small_sphere_in_water_um2_per_um3": {"400 to 700 nm": 23, "700 to 1350 nm": 11}, "mean_interband_ε2_from_800_to_2500_nm": 20}, "structure": {"cell": {"a": 4.402, "b": 4.8, "c": 6.513}, "sites": [["La", "1a", 0, 0, 0], ["La", "1h", 0.5, 0.5, 0.5], ["In", "1c", 0, 0, 0.5], ["Te", "1f", 0.5, 0.5, 0]], "relaxed_in": "r²SCAN+rVV10", "starting_structure": "a calculated one from the Alexandria database"}, "ground_state": {"method": "r²SCAN+rVV10", "program": "dft", "energy_above_hull_meV_per_atom": 102, "magnetic_order": "none"}, "notes_on_the_results": {"notes": ["The free electrons' plasma energy is 3.07 eV (3.2 along a, 2.6 along b and 3.4 along c). The plasmon is given for light polarised along c, where the crystal conducts best. That polarisation's ε₁ first rises through zero at 1.21 eV, but with an ε₂ of 12 that is too damped to count as a plasmon. The lowest zero that is sharp, or has little loss, is the plasmon at 5.34 eV. By axis, the lowest plasmons are: none under 8 eV (a zero at 2.27 eV is too damped) along a, none under 8 eV (a zero at 1.43 eV is too damped) along b and 5.34 eV (a zero at 1.21 eV is too damped) along c.", "Up to 8 eV, the mean ε₂ of the transitions between bands has a local peak of 8.6 at 4.6 eV. For light polarised along c, the ε₂ of the transitions between bands is already over 1 at 0.3 eV, the lowest energy that is looked at, so no onset is given. A clear window, in which it stays under 1 just above the plasmon, is looked for only where the plasmon lies under 5 eV.", "At 633 nm, by axis, ε is −1.7 + 8.5i along a, 1.4 + 9.6i along b and 2.7 + 10i along c. Depending on the polarisation, it reflects 44% along a, 39% along b and 39% along c, a contrast of 6 points by the unrounded values.", "The absorption of a small sphere of it in water has no strong, clear peak between 0.5 and 5 eV, but rises to 70 μm² per μm³ by 5 eV. The sphere's plasmon needs ε₁ near −3.5 and a small ε₂.", "From 4.72 eV to 6.39 eV, ε₁ is negative for one polarisation and positive for another, and that is the widest of several such stretches. But to count as hyperbolic it has to be larger in size than ε₂ in both, and no such range is 0.05 eV wide. Within that stretch it comes nearest at 5.71 eV, where ε is −1.8 + 5.8i along a, 0.20 + 6.5i along b and 1.7 + 5.3i along c.", "The remaining notes are on the crystal's structure and ground state.", "Another structure of this formula, one from Alexandria in space group Cmcm, lies 93 meV per atom below the crystal."]}, "run_times": {"this_property": ["r²SCAN+rVV10 single point with independent-particle optics (4 atoms, 420 k-points, 210-point k-mesh for the optics, 88 bands, k·p interpolation between the k-points): 70 s on 4 vCPUs (Intel Xeon)."]}}